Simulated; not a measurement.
{"formula": "C11H14BrNO2", "space_group": "P-1", "property": "band gap", "method": {"name": "HSE06, without phonons or spin–orbit coupling, but for the values that name the coupling", "program": "dft", "known_error": "In our tests on crystals of molecules or rare-gas atoms, HSE06's gap was 2 to 4.6 eV narrower than our G₀W₀'s and 3.8 narrower than one measured band gap, though 0.3 above one edge of absorption."}, "notes": ["Coordinates of k are in the reciprocal axes of the conventional cell."], "values": {"band_gap_eV": 4.69, "gap_type": "direct", "valence_top_at": "zone-boundary point k = (0, 0, 0.5)", "conduction_bottom_at": "zone-boundary point k = (0, 0, 0.5)", "least_direct_gap_eV": 4.69, "band_gap_with_spin_orbit_eV": 4.69}, "structure": {"cell": {"a": 7.192, "b": 8.332, "c": 9.55, "alpha": 76.55, "beta": 77.13, "gamma": 79.41}, "sites": [["C", "2i", 0.0128, 0.2113, 0.0459], ["C", "2i", 0.0182, 0.6375, 0.3225], ["C", "2i", 0.0402, 0.246, 0.5885], ["C", "2i", 0.0776, 0.784, 0.4966], ["C", "2i", 0.2056, 0.5522, 0.3134], ["C", "2i", 0.2029, 0.2386, 0.0766], ["C", "2i", 0.2639, 0.6993, 0.4864], ["C", "2i", 0.282, 0.4204, 0.2234], ["C", "2i", 0.303, 0.0736, 0.1523], ["C", "2i", 0.3285, 0.5869, 0.3935], ["C", "2i", 0.3358, 0.3034, 0.9327], ["H", "2i", 0.0263, 0.8715, 0.5692], ["H", "2i", 0.0165, 0.4219, 0.181], ["H", "2i", 0.042, 0.1276, -0.0312], ["H", "2i", 0.0675, 0.6716, 1.0005], ["H", "2i", 0.083, 0.3854, 0.7369], ["H", "2i", 0.078, 0.8449, 0.8532], ["H", "2i", 0.2138, 0.0259, 0.2569], ["H", "2i", 0.3532, 0.5325, 0.8292], ["H", "2i", 0.3244, -0.0184, 0.0832], ["H", "2i", 0.3582, 0.723, 0.5512], ["H", "2i", 0.3611, 0.2102, 0.8635], ["H", "2i", 0.442, 0.0872, 0.1725], ["H", "2i", 0.4747, 0.5236, 0.3828], ["H", "2i", 0.474, 0.3158, 0.956], ["O", "2i", 0.2524, 0.4593, 0.859], ["O", "2i", 0.4563, 0.3643, 0.2032], ["N", "2i", 0.1543, 0.3636, 0.1707], ["Br", "2i", 0.2911, 0.1219, 0.5843]], "relaxed_in": "r²SCAN+rVV10", "starting_structure": "a measured one from the Crystallography Open Database"}, "ground_state": {"method": "r²SCAN+rVV10", "program": "dft", "energy_above_hull_meV_per_atom": 188, "band_gap_eV": 3.78, "magnetic_order": "none"}, "notes_on_the_results": {"notes": ["The valence bands are as high at the zone-boundary point k = (0, 0.5, 0.5), to within 0.01 eV.", "Spin–orbit coupling doesn't change the gap in r²SCAN on this structure, and so is taken not to change HSE06's.", "The remaining notes are on the crystal's structure and ground state.", "Its volume ends 7% smaller than in the measured structure from which it began. The calculation leaves out thermal and zero-point expansion."]}, "run_times": {"this_property": ["HSE06 single point with band energies (58 atoms, 12 k-points, bands at 7 k-points): 18 s on 16 vCPUs (AMD EPYC).", "r²SCAN single point, 2 runs (58 atoms): 6 s (18 k-points) and 26 s (90 k-points) on 16 vCPUs (AMD EPYC).", "r²SCAN single point with band energies, 3 runs (58 atoms, 18 k-points): from 12 s (bands at 15 k-points) to 17 s (bands at 95 k-points) on 16 vCPUs, summing to 43 s.", "r²SCAN+SOC single point with band energies (58 atoms, 18 k-points, with a search for the band edges over many further k-points): 19 s on 16 vCPUs (AMD EPYC).", "Together these used 30 vCPU-minutes.", "Of these, the runs added for a study of the band edges with spin–orbit coupling (methods run: r²SCAN, r²SCAN+SOC) used 25 vCPU-minutes.", "A calculation may also rest on runs that weren't added for it."]}}